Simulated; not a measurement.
{"formula": "YCuS2", "space_group": "Pnma", "property": "core-level shift in X-ray photoemission", "of": {"line": "S 2p", "reference": "2H-TaS₂, in space group 194"}, "method": {"name": "r²SCAN without spin–orbit coupling, with a core electron taken out of one atom in a supercell of 64 atoms, and the valence electrons relaxed (ΔSCF). Our own script subtracts the reference crystal's result", "program": "VASP 6.6.1, with our DFT code and pydefect 0.10.1 for a charged supercell's images", "known_error": "In our tests on 31 lines of mostly covalent crystals with a gap and no oxygen or halogen, it missed the measured shifts by 0.3 eV on average, usually too high, and by about 0.9 in diamond, AlN and ZnS, while in ionic oxides most shifts were about 1 eV too high."}, "notes": ["The hole leaves the supercell charged. The screening part includes a correction of +0.25 eV for its periodic images, with the electrons' permittivity of 6.5 to 7.4 that our DFT code gives in r²SCAN.", "Counted from the valence band's top, as the known error's measurements of such crystals are too, a shift tells as much of that top as of the atom's charge. Counted from the Fermi level, as most spectra are, the line would lie higher by up to that top's real distance from the conduction band. The top is r²SCAN's, whose error differs between kinds of state, so a small shift between two crystals with unlike tops may be the functional's.", "The sites of S are numbered as the structure lists them, and a value without a site is the mean over its atoms.", "A positive shift is a higher binding energy than the reference's. The initial-state part is from the level's depth in the ground state, and the screening part is positive where the hole is screened less well than in the reference. Satellites, vibrations and surfaces are left out.", "The level's depth is from the crystal's own cell, and the screening part from two runs of the supercell with the same settings, with the hole and without. There the hole's atom is a species of its own, and the others may have softer PAW files.", "The reference was calculated at its measured structure.", "The remaining notes are on the crystal's structure and ground state.", "r²SCAN puts Cu's and Ag's filled d levels too high, so such a compound's gap is typically 0.6 to 1.1 eV too narrow, and can close."], "values": {"binding_energy_from_the_valence_band_top_eV": 161.31, "binding_energy_shift_eV": 0.5, "initial_state_part_eV": -0.17, "screening_part_eV": 0.67, "binding_energy_from_the_valence_band_top_by_site_eV": {"S1": 160.94, "S2": 161.67}, "binding_energy_shift_by_site_eV": {"S1": 0.13, "S2": 0.86}, "initial_state_part_by_site_eV": {"S1": -0.6, "S2": 0.26}, "screening_part_by_site_eV": {"S1": 0.73, "S2": 0.6}, "counted_from": "the valence band's top", "reference_counted_from": "the Fermi level"}, "structure": {"cell": {"a": 13.454, "b": 3.946, "c": 6.245}, "sites": [["Y", "4c", 0.1345, 0.25, 0.0023], ["Cu", "4c", 0.4565, 0.25, 0.1218], ["S", "4c", 0.2979, 0.25, 0.2562], ["S", "4c", 0.4612, 0.25, 0.7461]], "relaxed_in": "r²SCAN", "starting_structure": "a measured one from the Crystallography Open Database"}, "ground_state": {"method": "r²SCAN", "program": "our DFT code", "energy_above_hull_meV_per_atom": 0, "magnetic_order": "none"}, "run_times": {"this_property": ["Our DFT code, r²SCAN DFPT permittivity and Born charges with their ground state (16 atoms, 64 k-points, 64-point k-mesh for the density and further k-points of its own for the field's response): 40 s on 16 vCPUs (AMD EPYC).", "pydefect, image-charge correction: 2 s on 4 vCPUs (Intel Xeon).", "Its runs, timed or not, include those on its reference."]}}